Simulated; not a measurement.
{"formula": "FeNi9In2", "space_group": "P4/mmm", "property": "plasma frequency and Fermi velocity", "method": {"name": "r²SCAN", "program": "The DFT code and BoltzTraP2 26.3.1", "known_error": "In our tests on 28 metals, its plasma frequencies missed the measured ones by 13% in the median and were mostly too high, most of all in the magnets Fe and FeSn, at 1.7 and 2.6 times the measured."}, "notes": ["BoltzTraP2 interpolated the bands from 889 irreducible k-points. The sums over the Fermi surface are at 300 K, without spin–orbit coupling. The plasma frequency is Drude's, unscreened. All electrons are taken to have one mean free path λ, which isn't calculated. Correlations that make electrons heavier are left out.", "These are the figures of the magnetic order that is given, and can change much with that order.", "The remaining notes are on the crystal's structure and ground state.", "r²SCAN puts the magnetic metals Cr, Fe and Co too low in energy beside many of their compounds, so one that has been made can seem unstable, most of all where that element is among its competing phases.", "r²SCAN can give a metal moments that are too large, or that the real one lacks, and can choose the wrong order."], "structure": {"cell": {"a": 3.649, "c": 10.868}, "sites": [["Fe", "1a", 0, 0, 0], ["Ni", "1c", 0.5, 0.5, 0], ["Ni", "2e", 0, 0.5, 0.5], ["Ni", "2h", 0.5, 0.5, 0.3287], ["Ni", "4i", 0, 0.5, 0.1515], ["In", "2g", 0, 0, 0.3269]], "relaxed_in": "r²SCAN", "starting_structure": "a guess, made by putting other elements into a known structure and scaling its cell"}, "values": {"plasma_frequency_eV": 4.25, "rms_fermi_velocity_1e5_m_per_s": 4.05, "resistivity_times_mean_free_path_1e-16_ohm_m2": 14.2, "lowest_plasma_frequency_eV": 3.87, "highest_plasma_frequency_eV": 4.43, "resistivity_times_mean_free_path_along_best_axis_1e-16_ohm_m2": 13.1, "resistivity_times_mean_free_path_along_worst_axis_1e-16_ohm_m2": 17.1, "spin_polarisation_of_current_percent": 54}, "ground_state": {"method": "r²SCAN", "program": "dft", "energy_above_hull_meV_per_atom": 50, "magnetic_order": "ferromagnetic"}, "notes_on_the_results": {"notes": ["The plasma frequency is 4.43 eV in the ab plane and 3.87 along c, with a root mean square of 4.25.", "The resistivity times λ is 13.1 × 10⁻¹⁶ Ω m² in the ab plane and 17.1 along c, with a harmonic mean of 14.2.", "The mean plasma frequency is 3.73 eV for the majority spin and 2.05 eV for the minority spin, which add in squares. In these sums the two spins have 0.12 and 0.39 states per eV and atom, with root-mean-square velocities of 7.33 and 2.23 × 10⁵ m/s. With one relaxation time, the current's spin polarisation is 54%, in favour of the majority spin."]}, "run_times": {"this_property": ["r²SCAN single point with band energies, 9 runs (12 atoms, 588 k-points, spin-polarised): from 16 s (bands at 60 k-points) to 68 s (bands at 320 k-points) on 16 vCPUs, summing to 4.1 min.", "BoltzTraP2, band interpolation and Boltzmann transport, 4 runs (12 atoms): from 17 s (22 bands, 140 irreducible k-points) to 41 s (22 bands, 889 irreducible k-points) on 4 vCPUs (AMD EPYC), summing to 1.7 min.", "Together these used 73 vCPU-minutes."]}}